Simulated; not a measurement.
{"formula": "Ag3O4", "space_group": "P2_1/c", "property": "relaxed structure and formation energy", "method": {"name": "r²SCAN", "program": "dft", "known_error": "On oxides and halides in our tests, it missed measured formation enthalpies by 0.07 eV per atom and volumes by 1% on average. Its competing phases and elements may have used any of our builds. Put on one zero, their energies agreed within 0.13 meV per atom in nine of ten, but about one magnetic run in fifty ended in another state."}, "notes": ["A learned potential took the relaxation's first steps, and DFT finished it. No distortion of lower symmetry was looked for, except any that an order of spins or orbitals brings, so the crystal may be unstable against one.", "The hull is built from a list of measured and predicted phases of these elements, in the same method. Most of those were relaxed by a learned potential and then loosely by DFT, which in a few left the potential's cell as it was.", "In our tests the cohesive energies of 22 transition metals missed by 0.4 eV per atom on average, and a compound carries its elements' errors in proportion.", "The states at the Fermi level are averaged over about 0.1 eV.", "A label such as Ag1 counts that element's sites, in the structure's order.", "The formation energy is relative to fcc Ag and O₂ molecules.", "Our list of phases has no other structure of this formula, so none was compared.", "Without a U, r²SCAN can turn an insulating oxide or halide with moments into a metal.", "r²SCAN can give a metal moments that are too large, or that the real one lacks, and can choose the wrong order."], "caution": "Some of these results are doubtful; see the notes after them.", "structure": {"cell": {"a": 3.629, "b": 9.211, "c": 5.679, "beta": 105.58}, "sites": [["Ag", "2a", 0, 0, 0], ["Ag", "4e", 0.2857, 0.1411, 0.5489], ["O", "4e", 0.0472, 0.19, 0.8291], ["O", "4e", 0.476, 0.0466, 0.2732]], "relaxed_in": "r²SCAN", "before_relaxation": {"source": "a measured one from the Crystallography Open Database", "space_group": "P2_1/c", "cell": {"a": 3.579, "b": 9.208, "c": 5.677, "beta": 106.14}, "sites": [["Ag", "2a", 0, 0, 0], ["Ag", "4e", 0.2849, 0.142, 0.5481], ["O", "4e", 0.0366, 0.1881, 0.8244], ["O", "4e", 0.4879, 0.0499, 0.2736]]}}, "values": {"formation_energy_eV_per_atom": -0.092, "energy_above_hull_meV_per_atom": 45, "cohesive_energy_eV_per_atom": 2.95, "band_gap_eV": 0.0, "states_at_fermi_level_per_eV_per_atom": 0.38, "unenhanced_sommerfeld_coefficient_mJ_per_K2_per_mol_of_atoms": 0.89, "density_g_per_cm3": 7.04, "volume_Å3_per_atom": 13.06, "magnetic_order": "ferromagnetic", "kind_of_order_is_decided_in_this_method": false, "net_moment_μB_per_formula_unit": 0.63, "dimensions_of_bonding": 3, "is_polar": false, "nearest_neighbours_Å": {"Ag–O": 2.03}, "neighbours": {"Ag1": "6 O (4 at 2.03 and 2 at 2.79 Å) [AgO₄ square]", "Ag2": "5 O (4 at 2.04 to 2.07 and 1 at 2.83 Å) [AgO₄ square, angles 81 to 96°; 2 more O at 3.06 to 3.15 Å]", "O1": "4 Ag (3 at 2.03 to 2.06 and 1 at 2.83 Å)", "O2": "4 Ag (1 at 2.03, 2 at 2.07 and 1 at 2.79 Å)"}, "shortest_distances_of_other_pairs_Å": {"Ag–Ag": 3.15}, "lowest_mixture_of_other_formulas": [{"formula": "AgO", "space_group": "P2_1/c", "share_of_atoms": 0.857, "formation_energy_eV_per_atom": -0.156, "structure_is_from": "the Materials Project"}, {"formula": "O2", "space_group": "C2/m", "share_of_atoms": 0.143, "formation_energy_eV_per_atom": -0.028, "structure_is_from": "the Materials Project"}], "energy_above_that_mixture_meV_per_atom": 45}, "measured": ["Measured at an unlisted temperature: a = 3.579 Å, b = 9.208 Å, c = 5.677 Å and β = 106.14° (Standke and Jansen, Journal of Solid State Chemistry, 1987; COD 1510025). The relaxed volume is 1.8% larger. In the measured cell, the relaxed fractional coordinates put every atom within 0.06 Å of its measured place.", "Measured: volume 12.84 Å³/atom (diffraction)."], "notes_on_the_results": {"notes": ["Through its 6 O, Ag1 shares edges with 6 Ag, and corners with 6 Ag (Ag–O–Ag 106 to 154°). Through its 5 O, Ag2 shares edges with 3 Ag, and corners with 9 Ag (Ag–O–Ag 95 to 154°).", "The relaxed crystal is itself among the listed phases, one from the Materials Project, and the Materials Project or the COD lists a sample in its space group.", "The magnetic order is undecided, since the lowest states are too close to rank with confidence."]}, "run_times": {"relaxation_and_ground_state": ["r²SCAN single point, 2 runs (14 atoms): 13 s (162 k-points, light settings) and 17 s (56 k-points, spin-polarised) on 4 vCPUs (AMD EPYC).", "r²SCAN single point, 10 runs: from 9 s to 29 s (both of those: 14 atoms, 162 k-points, spin-polarised, light settings) on 16 vCPUs, summing to 2.6 min.", "r²SCAN relaxation, 2 runs (14 atoms, 6 steps): 26 s (462 k-points) and 28 s (210 k-points, spin-polarised) on 16 vCPUs (AMD EPYC).", "r²SCAN single point with band energies (14 atoms, 462 k-points, bands at 354 k-points, spin-polarised): 38 s on 16 vCPUs (AMD EPYC).", "Together these used 68 vCPU-minutes."]}}